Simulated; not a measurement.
{"formula": "ZrSi", "space_group": "Pnma", "property": "relaxed structure and ground state", "method": {"name": "PBE0", "program": "dft", "in_general": "The crystal is relaxed with density functional theory in a plane-wave PAW code, using PBE0, a hybrid functional with a quarter of exact exchange, with spin. DFT starts from a learned potential's guess (PET-MAD or PET-OMat) where that lies near the starting structure, and from the starting structure too where the guess goes far. A few collinear magnetic orders are tried wherever a moment survives, and the relaxation keeps the starting symmetry unless such an order lowers it. All this is at 0 K, for perfectly ordered crystals, without zero-point energy, spin–orbit coupling, a Hubbard U or long-range dispersion forces. Here r²SCAN relaxes each crystal first and searches its magnetic orders. PBE0 then relaxes it again on a coarser k-mesh, and its energy is corrected to the usual mesh by the change that r²SCAN shows between the two. In HSE06, where we tested it, that leaves an error of about 2 meV per atom in an insulator, and up to 20 in a metal. Where both functionals give a crystal no moments and a gap of over 0.15 eV, and r²SCAN shows that the coarser mesh displaces its structure, that is corrected in the same way."}, "notes": ["PBE0 began from r²SCAN's result, and ran on a coarser k-mesh. Its energy is corrected to the usual mesh by the change that r²SCAN shows between the two, which in a metal leaves it uncertain by 5 to 20 meV per atom."], "values": {"volume_Å3_per_atom": 17.46, "density_g_per_cm3": 5.67, "formation_energy_eV_per_atom": -1.041, "band_gap_eV": 0.0, "magnetic_order": "none"}, "structure": {"cell": {"a": 6.974, "b": 3.786, "c": 5.291}, "sites": [["Zr", "4c", 0.1763, 0.25, 0.1255], ["Si", "4c", 0.0426, 0.25, 0.6384]], "relaxed_in": "PBE0", "starting_structure": "a calculated one from the Materials Project", "before_relaxation": {"space_group": "Pnma", "cell": {"a": 7.007, "b": 3.793, "c": 5.317}, "sites": [["Zr", "4c", 0.1752, 0.25, 0.1246], ["Si", "4c", 0.0427, 0.25, 0.6369]]}}, "notes_on_the_results": {"notes": ["Relaxed ZrSi: space group Pnma, 8 atoms in the primitive cell, 17.46 Å³ per atom, 5.67 g/cm³", "Neighbours: Zr has 7 Si at 2.73 to 2.91 Å and 6 Zr (2 at 3.38 and 4 at 3.41 Å). Si has 2 Si at 2.47 Å (100° apart) and 7 Zr at 2.73 to 2.91 Å.", "Formation energy: −1.041 eV per atom, from hcp Zr (space group P6_3/mmc) and Si (space group Fd-3m).", "Magnetism: no moments. No lower state with moments came from a search in r²SCAN.", "r²SCAN had relaxed the crystal to 17.66 Å³ per atom.", "Band gap (PBE0): none, so it is a metal."]}, "run_times": {"this_calculation": ["r²SCAN single point, 7 runs (8 atoms): from 4 s (224 k-points, light settings) to 10 s (630 k-points) on 4 vCPUs (AMD EPYC), summing to 44 s.", "r²SCAN relaxation (8 atoms, 280 k-points, 5 steps): 5 s on 16 vCPUs (AMD EPYC).", "PBE0 relaxation (8 atoms, 108 k-points, 4 steps): 2.5 min on 16 vCPUs (AMD EPYC).", "Together these used 44 vCPU-minutes."]}}